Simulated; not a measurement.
{"formula": "Be2SnSiAs4", "space_group": "I-4", "property": "point defect", "of": {"defect": "Li on Be's site", "site": ["Be", "2c", 0, 0.5, 0.25]}, "method": {"name": "DD-RSH-CAM supercell at one k-point, with the atoms held where r²SCAN left them after a search in PBEsol, and corrected for its size", "program": "VASP 6.6.1, with our DFT code for the band gap and the permittivities, and pydefect 0.10.1 for the correction", "known_error": "Four deep acceptors' levels were 0.4 to 1.2 eV deeper than measured."}, "notes": ["Charges from +1 to −1 were calculated, in a supercell of 48 atoms whose images lie 10.2 Å apart. There, at one mean-value k-point, away from Γ, VASP relaxed nine defect structures with PBEsol, and then, with r²SCAN, the best at each charge that the defect held. A relaxation stops, often at its first step in the second functional, once it is predicted to gain under 4 meV more in the first or 8 meV in the second, and that gain is counted. One that runs out of steps may have up to 50 meV left. The size correction (after Kumagai and Oba) uses a static permittivity of 12.0 to 12.1 by axis. Of two sites it is on the one that is lowest at a charge of −1, by 0.30 eV in PBEsol. Its other charges were started only there, and on another site its levels may differ.", "Only the nearest neighbours are listed, so longer bonds may be left out.", "A shallow level's depth isn't the hybrid's own, since the model takes its mass and permittivity from the study in r²SCAN.", "The remaining notes are on the crystal's structure and ground state.", "With spin–orbit coupling a gap in r²SCAN is usually too narrow, so it needn't be nearer the real one than the gap without."], "values": {"host_band_gap_eV": 1.34, "stable_charges": [0, -1], "transition_levels": [{"charges": "0/-1", "above_valence_band_eV": 0.03, "below_conduction_band_eV": 1.31, "kind": "shallow acceptor"}]}, "structure": {"cell": {"a": 5.475, "c": 10.974}, "sites": [["Be", "2a", 0, 0, 0], ["Be", "2c", 0, 0.5, 0.25], ["Sn", "2b", 0, 0, 0.5], ["Si", "2d", 0, 0.5, 0.75], ["As", "8g", 0.2164, 0.23, 0.1322]], "relaxed_in": "r²SCAN", "starting_structure": "a calculated one from the Open Quantum Materials Database"}, "ground_state": {"method": "r²SCAN", "program": "our DFT code", "energy_above_hull_meV_per_atom": 14, "magnetic_order": "none"}, "notes_on_the_results": {"notes": ["VASP then ran DD-RSH-CAM on two of the defect's structures and on the perfect cell, with the atoms held. Those are the states that were stable in r²SCAN or might become so, and the hybrid hasn't tested any other charge. The valence-band top is the perfect cell's highest level, moved by r²SCAN's step from its k-point to the true top, and the gap of 1.3 eV is DD-RSH-CAM's by our DFT code. These values leave out spin–orbit coupling, which narrows the ground state's gap by 0.10 eV. DD-RSH-CAM's share of exact exchange falls from 100% at short range to 9% at long range, which is the inverse of the crystal's electronic permittivity, and is half way between at 0.4 Å.", "As the Fermi level rises through the gap, the defect's charge goes from 0 to −1. (0/−1) is shallow: no deeper state of its hole was found, and a hydrogen-like model with a calculated band mass of 0.33 free-electron masses binds it by roughly 0.031 eV. No positive state was found to be stable in the gap.", "Counting from the valence-band top, the study from r²SCAN's energies, in HSE06's gap of 1.3 eV, has (0/−1) shallow, about 0.031 eV from the valence-band top by a hydrogen-like model.", "At a charge of −1, it has 4 As at 2.43 Å, where Be had 4 As at 2.29 Å.", "The remaining notes are on the crystal's structure and ground state.", "At its size, the gap in r²SCAN is typically 20 to 40% too narrow, by our tests, and can be under half the real one."]}, "run_times": {"this_property": ["Our DFT code, r²SCAN DFPT permittivity and Born charges with their ground state (8 atoms, 128 k-points, 432-point k-mesh for the density and further k-points of its own for the field's response): 50 s on 16 vCPUs (AMD EPYC).", "Our DFT code, RPA@r²SCAN dielectric matrix at one q-point with its ground state (8 atoms, 4 k-points, 686 empty bands, 150 eV screening cutoff): 10 s on 16 vCPUs (AMD EPYC).", "Our DFT code, DD-RSH-CAM single point (8 atoms, 5×5×5 k-mesh): 49 s on 16 vCPUs (AMD EPYC).", "Our DFT code, DD-RSH-CAM's screened stand-in single point with band energies (8 atoms, 5×5×5 k-mesh, bands at 4 k-points): 1.9 min on 16 vCPUs (AMD EPYC).", "Our DFT code, r²SCAN single point (8 atoms, 75 k-points): 7 s on 4 vCPUs (AMD EPYC).", "Our DFT code, HSE06 single point with band energies (8 atoms, 5×5×5 k-mesh, bands at 4 k-points): 92 s on 16 vCPUs (AMD EPYC).", "Our DFT code, r²SCAN single point with band energies (8 atoms, 128 k-points, bands at 4 k-points): 9 s on 4 vCPUs (AMD EPYC).", "Our DFT code, r²SCAN DFPT Γ-point phonons, permittivity and Born charges with their ground state (8 atoms, 128 k-points, 432-point k-mesh for the density and further k-points of its own for the field's response): 82 s on 16 vCPUs (AMD EPYC).", "pydefect, finite-size charge corrections, 10 runs: 2 s each on 4 vCPUs, summing to 20 s.", "Its runs, timed or not, include those on the perfect crystal, and the semilocal search for the defect's structures."]}}